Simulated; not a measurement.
{"what": "Modifying a surface, as before an etch: added Cl, on bare Si(100), with buckled dimers (p(2×2))", "coverage": "6 Cl atoms in the cell, which is 5.1 per nm², or 3/4 for each (1×1) cell of the unreconstructed face", "series": "The coverage changes, through 2, 4, 6, 8, 10, 12 and 16 in the cell.", "method": "Plane-wave PAW DFT in our DFT code, with a smooth cutoff centred on 570 eV, a Γ-centred 3×3 mesh, a dipole correction, and Gaussian smearing of 0.02 eV, extrapolated to zero. Slabs and gases were relaxed in r²SCAN+rVV10. RPBE, rev-vdW-DF2 and HSE06 are single points on the r²SCAN+rVV10 structures and lattice, and of those only rev-vdW-DF2 has dispersion. The cell keeps the untreated lattice, so a modified layer can be strained. Energies have no zero-point, thermal or spin–orbit terms, and none is a barrier. Each slab's energy had a search for lower electronic states, spin-polarised ones included (a lighter one in HSE06). Each gas is the lowest of a few shapes, in each functional's own lowest spin, which needn't be the measured ground state.", "starting_surface": "H₁₆Si₅₆, over 118.2 Å². The slab was cut from the bulk crystal, with 7 atomic layers and an H-capped back. The lowest 2 layers and their H are held. The p(2×2) buckling stands in for the real face's closely related c(4×2).", "search": "Basin hopping with short anneals, on the learned potentials PET-MAD-XS and PET-MAD-S (1.6), which have no spin, tried 4,666 structures, with the added atoms on the surface, in its bonds and beneath it. The lowest structures on like materials and with other added elements were also tried here, first on a learned potential. The surface's own atoms could move, but none was added or lost. A structure didn't count if a molecule had come off, if two like added atoms had bonded, if one lay among the held atoms, or if it stood over 6 Å above the starting top. DFT calculated 13 of them and relaxed 4, with PET-MAD-S choosing the optimiser's steps. The lowest in this cell needn't be the real surface's form, nor one that it can reach.", "known_errors": "This kind's check against measurements passed for structures, and missed for energies and levels. In r²SCAN+rVV10, 25 bond lengths of adatoms on metals, Si and Ge were off by a mean 1.3% (0.03 Å), and the commonest site was right in all 30 layers, though for I on Ni(100) the lowest structure was a rebuilt one, and not the measured overlayer. It overbound H, O, Cl and I on metals by a mean 12% of the bond to the free atom (0.41 eV in 14 cases, against a mark of 8%), and by 28% in the four with a halogen. On those 14, rev-vdW-DF2 erred by 12% and RPBE by 5%. They take the lowest calculated coverage, which can be below the measured one. In r²SCAN+rVV10, eight changes of a work function, ionisation energy or electron affinity were off by a mean 38% (0.51 eV, against a mark of 25%), and 11 of 12 measured signs were right. The largest error was 87% (2.6 eV), for O on diamond, where the search found a rebuilt layer that the real surface needn't have. No binding energy was checked on a semiconductor. Against nine measured enthalpies of reactions among main-group gases, the bare electronic energies were off by a mean 2% (0.16 eV) in r²SCAN+rVV10, 8% in RPBE, 5% in rev-vdW-DF2 and 2% in HSE06. Against four of tungsten's fluorides, which also lack spin–orbit coupling, r²SCAN+rVV10 overbound by a mean 7% (0.9 eV). Removal energies haven't been checked against measurements, and aren't etch rates. They can jump by several eV between coverages, with how well the hole heals. Of about 1,600 whose remaining atoms another calculation also reached, a fifth were over 10% lower with the rest in its lowest known form. RPBE's removal energies can be far below the others'. In one test each on Si, TiN and HfO₂, relaxing the slabs in RPBE at its own volume raised them by 1, 5 and 19% (up to 0.65 eV), which closed under a fifth of that difference. A second search, twice as hard and from another seed, ended over 0.05 eV a cell above or below the first in 3 of 78 plain overlayers, and in 33 of 76 rebuilt layers. Those 33 differed by a median 3% of the mean reaction energy (0.04 eV), and four by over 10%. On the same structures and one k-point, VASP differed from our DFT code by a mean 0.7% in both 173 reaction energies (0.01 eV) and 100 removal energies (0.03 eV).", "lowest_structure_in_r²SCAN+rVV10": "The added atoms lie on the surface, and break none of its back bonds.", "reaction_energies_eV (negative is downhill)": [{"reaction": "1/2 Cl₂(g) → Cl(surface)", "mean_from_the_starting_surface": {"r²SCAN+rVV10": -2.84, "RPBE": -2.37, "rev-vdW-DF2": -2.61, "HSE06": -2.67}, "methods_on_its_sign": "they agree", "mean_from_4_to_6_in_the_cell": {"r²SCAN+rVV10": -2.85, "RPBE": -2.34, "rev-vdW-DF2": -2.61, "HSE06": -2.66}}, {"reaction": "Cl(g) → Cl(surface)", "mean_from_the_starting_surface": {"r²SCAN+rVV10": -4.15, "RPBE": -3.66, "rev-vdW-DF2": -4.02, "HSE06": -3.97}, "methods_on_its_sign": "they agree"}, {"reaction": "HCl(g) → Cl(surface) + 1/2 H₂(g)", "mean_from_the_starting_surface": {"r²SCAN+rVV10": -1.88, "RPBE": -1.46, "rev-vdW-DF2": -1.75, "HSE06": -1.69}, "methods_on_its_sign": "they agree"}], "taking_off_an_atom": {"about": "The energy to take one atom of the surface into the gas, alone or with ligands from within 5 Å. PET-MAD-S ranked up to 12 unlike atoms that have enough within that reach, mostly with only their own and the nearest others, and DFT relaxed what the easiest of those left behind. That had no further search, so each value is an upper bound on its reaction's energy in this cell. A lone atom was taken from a modified site. Bonds and moves are net changes, since a like atom can drop into the hole. Only these products were tried.", "from_this_surface": [{"leaves_as": "SiCl(g)", "its_unpaired_electrons_in_r²SCAN+rVV10": 1, "energy_eV": {"r²SCAN+rVV10": 6.04, "RPBE": 4.92, "rev-vdW-DF2": 5.52, "HSE06": 5.77}, "methods_on_the_sign": "they agree", "bonds_cut": {"Si–Si": 3, "Si–Cl": 1}, "its_ligands": "It had none of its 1 ligand, and took 1 from other atoms.", "atoms_tried": 10, "largest_move_of_the_rest_Å": 0.52}, {"leaves_as": "SiCl₂(g)", "its_unpaired_electrons_in_r²SCAN+rVV10": 0, "energy_eV": {"r²SCAN+rVV10": 5.45, "RPBE": 4.0, "rev-vdW-DF2": 4.73, "HSE06": 5.1}, "methods_on_the_sign": "they agree", "bonds_cut": {"Si–Si": 3, "Si–Cl": 1}, "its_ligands": "It had 1 of its 2 ligands, and took 1 from other atoms.", "atoms_tried": 8, "largest_move_of_the_rest_Å": 0.56}, {"leaves_as": "SiCl₄(g)", "its_unpaired_electrons_in_r²SCAN+rVV10": 0, "energy_eV": {"r²SCAN+rVV10": 5.87, "RPBE": 4.38, "rev-vdW-DF2": 5.34, "HSE06": 5.45}, "methods_on_the_sign": "they agree", "bonds_cut": {"Si–Si": 3, "Si–Cl": 3}, "its_ligands": "It had 1 of its 4 ligands, and took 3 from other atoms.", "atoms_tried": 4, "largest_move_of_the_rest_Å": 0.62, "with_the_rest_in_its_lowest_known_form": {"about": "Another calculation reached a lower structure of the remaining atoms, by taking SiCl₂ off the surface with added Cl (4 in the cell), in another structure of that surface. Getting there from this one may take several hops, which weren't calculated.", "energy_eV": {"r²SCAN+rVV10": 5.76, "RPBE": 4.34, "rev-vdW-DF2": 5.27, "HSE06": 5.43}}}], "from_the_starting_surface": [{"leaves_as": "Si(g)", "its_unpaired_electrons_in_r²SCAN+rVV10": 2, "energy_eV": {"r²SCAN+rVV10": 6.2, "RPBE": 5.56, "rev-vdW-DF2": 5.83, "HSE06": 6.2}, "methods_on_the_sign": "they agree", "bonds_cut": {"Si–Si": 3}, "atoms_tried": 4, "largest_move_of_the_rest_Å": 0.83}]}, "the_modified_layer": {"about": "All in r²SCAN+rVV10, as means over each group. For the surface's own atoms, two numbers are the values before and after the modification. Bonds are judged by distance. A back bond joins two of the starting surface's atoms, other than H and terminal groups, and counts as broken once it's 25% longer or another atom has gone into it. ICOHP (more negative for a stronger covalent bond, and not a bond energy) and the bond order ICOBI come from our DFT code's own, still provisional projection, and compare only between bonds of the same elements. Bader's charges are left out where their basins are in doubt. Löwdin's depend on the projection, and show only trends.", "added_atoms": [{"atoms": "6 Cl, bonded to 1 Si", "height_over_those_Å": 1.94, "Bader_charge_e": -0.76, "Löwdin_charge_e": -0.2, "Cl–Si": {"length_Å": 2.062, "ICOHP_eV": -7.19, "ICOBI": 0.91}}], "lowest_and_highest_added_atom_over_the_starting_top_Å": [1.64, 1.67], "mean_distance_to_the_nearest_like_added_atom_Å": {"Cl": 3.84}, "the_surface's_atoms": [{"atoms": "6 Si, bonded to 1 Cl of the added atoms", "rise_Å": 0.08, "Bader_charge_e": [-0.01, 0.73], "change_of_Löwdin_charge_e": 0.31, "back_bonds_an_atom": {"before": 3.0, "kept": 3.0}, "kept_back_bonds": {"to": "Si", "length_Å": [2.352, 2.376], "ICOHP_eV": [-5.59, -5.29], "ICOBI": [1.001, 0.874]}}], "broken_back_bonds_in_the_cell": 0}, "levels_eV": {"about": "The edges are the highest filled and lowest empty levels on the mesh, from the vacuum over the top face. The whole slab's are often states of its untreated back. They are a thin slab's, which may be surface states, and aren't the bulk's ionisation energy or electron affinity.", "edges": {"r²SCAN+rVV10": {"before": {"whole_slab": [-5.34, -4.99]}, "after": {"whole_slab": [-6.0, -4.99]}}, "HSE06": {"before": {"whole_slab": [-5.5, -4.79]}, "after": {"whole_slab": [-6.25, -4.86]}}}, "rise_of_the_vacuum_level_over_the_held_atoms'_potential": {"r²SCAN+rVV10": 0.56, "RPBE": 0.58, "rev-vdW-DF2": 0.59, "HSE06": 0.65}}, "other_structures": {"others_that_r²SCAN+rVV10_relaxed_to_within_0.01_to_0.2_eV_a_cell": 0}, "structure": {"about": "Relaxed in r²SCAN+rVV10, in Cartesian Å, and without its 48 deepest atoms.", "cell": [[10.872, 0.0, 0.0], [0.0, 10.872, 0.0], [0.0, 0.0, 29.0]], "added": ["Cl 5.43 2.78 12.89", "Cl 10.80 8.16 12.89", "Cl 2.71 0.00 12.88", "Cl 8.12 10.87 12.88", "Cl 2.72 5.47 12.88", "Cl 10.84 2.75 12.86"], "others": ["Si 5.83 7.76 11.18", "Si 4.89 3.24 10.95", "Si 10.35 8.70 10.95", "Si 2.21 0.51 10.94", "Si 0.49 2.22 10.94", "Si 3.21 4.97 10.93", "Si 8.62 10.38 10.93", "Si 7.39 6.20 10.50", "Si 4.20 6.76 9.76", "Si 6.83 9.39 9.76", "Si 4.01 1.43 9.73", "Si 1.29 9.58 9.73", "Si 9.57 1.30 9.73", "Si 1.42 4.02 9.73", "Si 6.70 4.12 9.72", "Si 9.47 6.89 9.72", "Si 2.73 8.15 8.50", "Si 5.44 10.86 8.50", "Si 10.87 5.44 8.47", "Si 8.15 2.72 8.47", "Si 10.87 0.00 8.25", "Si 2.72 2.72 8.25", "Si 5.40 5.44 8.23", "Si 8.15 8.19 8.23"]}, "run_times": ["r²SCAN+rVV10 relaxation of the starting surface in our DFT code, with other functionals' single points (72 atoms): 426 s on 16 vCPUs (AMD EPYC).", "r²SCAN+rVV10 relaxations of a gas in our DFT code, with other functionals' single points, 8 runs (1 to 5 atoms): 29 to 470 s each on 8 vCPUs (AMD EPYC).", "relaxations with the treatment undone, on the learned potential PET-MAD-S (1.6): 33 s on 16 vCPUs (AMD EPYC).", "r²SCAN+rVV10 relaxations of the surfaces that products leave behind, in our DFT code, with other functionals' single points, 3 runs (71 to 76 atoms): 1,084 to 5,273 s each on 16 vCPUs (AMD EPYC, Intel Xeon).", "HSE06 single points in our DFT code, from r²SCAN+rVV10's states, 2 runs (71 to 75 atoms): 52 to 81 s each on one H200.", "basin hopping on the learned potentials PET-MAD-XS and PET-MAD-S (1.6), 2 runs (78 atoms): 697 to 733 s each on 16 vCPUs (AMD EPYC, Intel Xeon).", "r²SCAN+rVV10 relaxations of a coverage's candidates in our DFT code, with other functionals' single points (78 atoms): 1,046 s on 16 vCPUs (AMD EPYC).", "relaxations with a learned potential, and not DFT, 2 runs (78 atoms): 1 s each on one shared H100.", "HSE06 single points in our DFT code, from r²SCAN+rVV10's states (76 atoms): 34 s on one H100."]}